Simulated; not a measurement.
{"formula": "K3MnCl6", "space_group": "P2_1/c", "property": "Bader charges", "method": {"name": "r²SCAN+U+rVV10 (U = 1.7 eV on Mn), with Bader's analysis of the density", "program": "our DFT code", "known_error": "In our tests on over 100 crystals, our DFT code's and VASP's mean charges of an element differed by 0.01 e in the median, and by about 0.3 e at most, in perchlorates, where our DFT code's match a calculation with all the electrons."}, "notes": ["Sites are numbered by element in the order of the structure's list, and are given only where an element's atoms differ by 0.05 e or more.", "A Bader charge is not an oxidation state: in a salt it's usually smaller, and in an alloy it also counts how the atoms share the space.", "Our own script averages the atoms' charges, and gives any maximum of the density on a bond between two like atoms of a non-metal or metalloid to those atoms.", "The remaining notes are on the crystal's structure and ground state.", "In our tests on five chlorides and bromides, the gap in r²SCAN with a U was up to 1.5 eV too narrow.", "r²SCAN+U+rVV10 can choose the wrong magnetic order, or give one to a crystal that really has none."], "caution": "The crystal's structure or ground state is in some doubt; see the notes after the results.", "structure": {"cell": {"a": 6.978, "b": 7.792, "c": 12.128, "beta": 123.69}, "sites": [["K", "2a", 0, 0, 0], ["K", "4e", 0.2171, 0.0861, 0.7527], ["Mn", "2d", 0.5, 0, 0.5], ["Cl", "4e", 0.1779, 0.1562, 0.4565], ["Cl", "4e", 0.2696, 0.7173, 0.4321], ["Cl", "4e", 0.3959, 0.0402, 0.2844]], "relaxed_in": "r²SCAN+U+rVV10 (U = 1.7 eV on Mn)", "starting_structure": "a calculated one from the Alexandria database"}, "values": {"mean_charges_e": {"K": 0.86, "Mn": 1.63, "Cl": -0.7}, "charges_of_unlike_sites_e": {"Cl1": -0.66, "Cl2": -0.79, "Cl3": -0.65}, "mean_basin_volumes_Å3": {"K": 21.0, "Mn": 9.5, "Cl": 33.3}}, "ground_state": {"method": "r²SCAN+U+rVV10", "program": "our DFT code", "energy_above_hull_meV_per_atom": 31, "magnetic_order": "ferromagnetic", "kind_of_order_is_decided_in_this_method": false}, "notes_on_the_results": {"notes": ["The remaining notes are on the crystal's structure and ground state.", "Another structure of this formula, one built by analogy with a form of K₃ScCl₆, in space group P2_1/c too but with its atoms arranged differently, lies 29 meV per atom below the crystal.", "The magnetic order is undecided, since the lowest states are too close to rank with confidence.", "The gap depends on the order: in r²SCAN+U+rVV10 and on the same k-points, another state, with opposed spins and no net moment, has a gap that is 0.08 eV wider."]}, "run_times": {"this_property": ["Our DFT code, r²SCAN+U+rVV10 single point with Bader charges (20 atoms, 72 k-points, spin-polarised): 1.8 min on 16 vCPUs (Intel Xeon)."]}}